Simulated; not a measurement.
{"formula": "Pd3Au3Zn2", "space_group": "P-62m", "property": "relaxed structure and formation energy", "method": {"name": "r²SCAN", "program": "dft", "known_error": "On alloys and other crystals with few anions or none in our tests, it missed measured formation enthalpies by 0.05 eV per atom and volumes by 1.5% on average. Its competing phases and elements may have used any of our builds. Put on one zero, their energies agreed within 0.13 meV per atom in nine of ten, but about one magnetic run in fifty ended in another state."}, "notes": ["A learned potential took the relaxation's first steps, and DFT finished it. No distortion of lower symmetry was looked for, except any that an order of spins or orbitals brings, so the crystal may be unstable against one.", "The values with spin–orbit coupling rest on a further run, with no atom moved. All the others leave it out.", "The hull is built from a list of measured and predicted phases of these elements, in the same method. Most of those were relaxed by a learned potential and then loosely by DFT, which in a few left the potential's cell as it was.", "In our tests the cohesive energies of 22 transition metals missed by 0.4 eV per atom on average, and a compound carries its elements' errors in proportion.", "The states at the Fermi level are averaged over about 0.1 eV.", "The formation energy is relative to fcc Pd (ferromagnetic in r²SCAN, unlike the real metal; the moments lower that metal by about 10 meV per Pd atom), fcc Au and hcp Zn.", "Our list of phases has no other structure of this formula, so none was compared."], "structure": {"cell": {"a": 7.017, "c": 2.93}, "sites": [["Pd", "3f", 0.4, 0, 0], ["Au", "3g", 0.7614, 0, 0.5], ["Zn", "2d", "1/3", "2/3", 0.5]], "relaxed_in": "r²SCAN", "before_relaxation": {"source": "a calculated one from the Alexandria database", "space_group": "P-62m", "cell": {"a": 7.134, "c": 2.928}, "sites": [["Pd", "3f", 0.3999, 0, 0], ["Au", "3g", 0.7623, 0, 0.5], ["Zn", "2d", "1/3", "2/3", 0.5]]}}, "values": {"formation_energy_eV_per_atom": -0.324, "energy_above_hull_meV_per_atom": 32, "cohesive_energy_eV_per_atom": 3.51, "band_gap_eV": 0.0, "states_at_fermi_level_per_eV_per_atom": 0.27, "unenhanced_sommerfeld_coefficient_mJ_per_K2_per_mol_of_atoms": 0.64, "density_g_per_cm3": 13.83, "volume_Å3_per_atom": 15.62, "magnetic_order": "none", "formation_energy_with_spin_orbit_eV_per_atom": -0.324, "band_gap_with_spin_orbit_eV": 0.0, "states_at_fermi_level_with_spin_orbit_per_eV_per_atom": 0.28, "dimensions_of_bonding": 3, "is_polar": false, "nearest_neighbours_Å": {"Pd–Zn": 2.6, "Au–Zn": 2.73}, "neighbours": {"Pd": "4 Zn at 2.60 Å, 6 Au (4 at 2.85 and 2 at 2.93 Å) and 2 Pd at 2.93 Å", "Au": "2 Zn at 2.73 Å, 6 Pd (4 at 2.85 and 2 at 2.93 Å) and 4 Au (2 at 2.90 and 2 at 2.93 Å)", "Zn": "6 Pd at 2.60 Å, 3 Au at 2.73 Å and 2 Zn at 2.93 Å"}, "lowest_mixture_of_other_formulas": [{"formula": "Pd2Au2Zn", "space_group": "I4/mmm", "share_of_atoms": 0.556, "formation_energy_eV_per_atom": -0.325, "structure_is_by_analogy": true}, {"formula": "PdAu2Zn", "space_group": "P4/mmm", "share_of_atoms": 0.278, "formation_energy_eV_per_atom": -0.312, "structure_is_from": "Alexandria"}, {"formula": "Pd6AuZn5", "space_group": "Immm", "share_of_atoms": 0.167, "formation_energy_eV_per_atom": -0.536, "structure_is_from": "Alexandria"}], "energy_above_that_mixture_meV_per_atom": 32}, "notes_on_the_results": {"notes": ["No lower state came from starting with parallel spins."]}, "run_times": {"relaxation_and_ground_state": ["The learned potential PET-MAD, first guess at the structure, which DFT may not use (8 atoms): 12 s on 4 vCPUs (Intel Xeon).", "r²SCAN single point, 5 runs (8 atoms): from 7 s (300 k-points, light settings) to 19 s (300 k-points, spin-polarised, light settings) on 4 vCPUs (AMD EPYC), summing to 67 s.", "r²SCAN relaxation (8 atoms, 351 k-points, 5 steps): 25 s on 4 vCPUs (AMD EPYC).", "r²SCAN relaxation (8 atoms, 833 k-points, 5 steps): 13 s on 16 vCPUs (AMD EPYC).", "r²SCAN single point with band energies (8 atoms, 468 k-points, bands at 176 k-points): 39 s on 4 vCPUs (AMD EPYC).", "r²SCAN single point with density of states (8 atoms, 160 k-points, 1,280-point k-mesh for the density of states): 17 s on 4 vCPUs (AMD EPYC).", "r²SCAN+SOC single point with density of states (8 atoms, 160 k-points, 1,280-point k-mesh for the density of states): 22 s on 16 vCPUs (AMD EPYC).", "Together these used 20 vCPU-minutes."]}}